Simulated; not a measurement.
{"formula": "La3Au2Zn", "space_group": "Cmmm", "property": "relaxed structure and formation energy", "method": {"name": "r²SCAN", "program": "our DFT code", "known_error": "On alloys and other crystals with few anions or none in our tests, it missed measured formation enthalpies by 0.05 eV per atom and volumes by 1.5% on average. Its competing phases and elements may have used any of our builds. Put on one zero, their energies agreed within 0.13 meV per atom in nine of ten, but about one magnetic run in fifty ended in another state."}, "notes": ["A learned potential took the relaxation's first steps, and DFT finished it. No distortion of lower symmetry was looked for, except any that an order of spins or orbitals brings, so the crystal may be unstable against one.", "The values with spin–orbit coupling rest on a further run, with no atom moved. All the others leave it out. In our tests on six compounds, our DFT code and VASP differed by 0.01 eV per atom on average in the coupling's effect on the formation energy.", "The hull is built from a list of measured and predicted phases of these elements, in the same method. Most of those were relaxed by a learned potential and then loosely by DFT, which in a few left the potential's cell as it was.", "In our tests the cohesive energies of 22 transition metals missed by 0.4 eV per atom on average, and a compound carries its elements' errors in proportion.", "The states at the Fermi level are averaged over about 0.1 eV.", "A label such as La1 counts that element's sites, in the structure's order.", "The formation energy is relative to double hcp La, fcc Au and hcp Zn."], "caution": "Some of these results are doubtful; see the notes after them.", "values": {"formation_energy_eV_per_atom": -0.67, "energy_above_hull_meV_per_atom": 39, "cohesive_energy_eV_per_atom": 4.02, "band_gap_eV": 0.0, "states_at_fermi_level_per_eV_per_atom": 0.7, "unenhanced_sommerfeld_coefficient_mJ_per_K2_per_mol_of_atoms": 1.66, "density_g_per_cm3": 9.05, "volume_Å3_per_atom": 26.78, "magnetic_order": "none", "formation_energy_with_spin_orbit_eV_per_atom": -0.686, "band_gap_with_spin_orbit_eV": 0.0, "states_at_fermi_level_with_spin_orbit_per_eV_per_atom": 0.68, "dimensions_of_bonding": 3, "is_polar": false, "nearest_neighbours_Å": {"La–Au": 3.15, "La–Zn": 3.25}, "neighbours": {"La1": "4 Au at 3.15 Å, 4 Zn at 3.25 Å and 6 La at 3.80 Å", "La2": "6 Au (4 at 3.26 and 2 at 3.35 Å), 2 Zn at 3.32 Å and 6 La (2 at 3.67 and 4 at 3.80 Å)", "Au": "8 La (2 at 3.15, 4 at 3.26 and 2 at 3.35 Å)", "Zn": "8 La (4 at 3.25 and 4 at 3.32 Å)"}, "shortest_distances_of_other_pairs_Å": {"Au–Zn": 3.65, "Au–Au": 3.8, "Zn–Zn": 3.8}, "lowest_mixture_of_other_formulas": [{"formula": "LaAu", "space_group": "Cmcm", "share_of_atoms": 0.667, "formation_energy_eV_per_atom": -0.9, "structure_is_from": "the Materials Project"}, {"formula": "LaZn", "space_group": "Pm-3m", "share_of_atoms": 0.333, "formation_energy_eV_per_atom": -0.329, "structure_is_from": "the Materials Project"}], "energy_above_that_mixture_meV_per_atom": 39}, "structure": {"cell": {"a": 5.284, "b": 16.01, "c": 3.798}, "sites": [["La", "2a", 0, 0, 0], ["La", "4i", 0, 0.3298, 0], ["Au", "4j", 0, 0.157, 0.5], ["Zn", "2c", 0.5, 0, 0.5]], "relaxed_in": "r²SCAN", "before_relaxation": {"source": "a calculated one from the Alexandria database", "space_group": "Cmmm", "cell": {"a": 5.319, "b": 16.033, "c": 3.804}, "sites": [["La", "2a", 0, 0, 0], ["La", "4i", 0, 0.33, 0], ["Au", "4j", 0, 0.1584, 0.5], ["Zn", "2c", 0.5, 0, 0.5]]}}, "notes_on_the_results": {"notes": ["Another structure of this formula, one from Alexandria in space group P4/mmm, lies 1 meV per atom below the crystal, which counts as a tie, and has nearly the same volume.", "No lower state came from starting with parallel or opposed spins."]}, "run_times": {"relaxation_and_ground_state": ["The learned potential PET-MAD, first guess at the structure, which DFT may not use (6 atoms): 11 s on 4 vCPUs (AMD EPYC).", "Our DFT code, r²SCAN single point, 17 runs: from 8 s (6 atoms, 240 k-points, light settings) to 36 s (12 atoms, 120 k-points, spin-polarised, light settings) on 4 vCPUs (AMD EPYC), summing to 5.2 min.", "Our DFT code, r²SCAN single point (12 atoms, 144 k-points, spin-polarised, light settings): 15 s on 16 vCPUs (AMD EPYC).", "Our DFT code, r²SCAN relaxation (6 atoms, 240 k-points, 5 steps): 15 s on 4 vCPUs (AMD EPYC).", "Our DFT code, r²SCAN single point with band energies (6 atoms, 288 k-points, bands at 236 k-points): 13 s on 16 vCPUs (AMD EPYC).", "Our DFT code, r²SCAN single point with density of states (6 atoms, 140 k-points, 1,120-point k-mesh for the density of states): 24 s on 4 vCPUs (AMD EPYC).", "Our DFT code, r²SCAN+SOC single point with density of states (6 atoms, 140 k-points, 1,120-point k-mesh for the density of states): 27 s on 16 vCPUs (AMD EPYC).", "Together these used 39 vCPU-minutes."]}}